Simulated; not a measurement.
{"formula": "La3AlC3", "space_group": "Pmma", "property": "Bader charges", "method": {"name": "r²SCAN+rVV10, with Bader's analysis of the density", "program": "our DFT code", "known_error": "In our tests on over 100 crystals, our DFT code's and VASP's mean charges of an element differed by 0.01 e in the median, and by about 0.3 e at most, in perchlorates, where our DFT code's match a calculation with all the electrons."}, "notes": ["Sites are numbered by element in the order of the structure's list, and are given only where an element's atoms differ by 0.05 e or more.", "A Bader charge is not an oxidation state: in a salt it's usually smaller, and in an alloy it also counts how the atoms share the space.", "Our own script averages the atoms' charges, and gives any maximum of the density on a bond between two like atoms of a non-metal or metalloid to those atoms.", "Electrons between the atoms, as in an electride, count as an atom's unless the density has a maximum there."], "structure": {"cell": {"a": 7.641, "b": 3.836, "c": 10.374}, "sites": [["La", "2e", 0.25, 0, 0.0384], ["La", "4j", 0.0097, 0.5, 0.307], ["Al", "2e", 0.25, 0, 0.4854], ["C", "2e", 0.25, 0, 0.2909], ["C", "4j", 0.0058, 0.5, 0.9371]], "relaxed_in": "r²SCAN+rVV10", "starting_structure": "a calculated one, made by putting other elements into a structure from the Materials Project or the Crystallography Open Database and relaxing it with the learned potential PET-OMat"}, "values": {"mean_charges_e": {"La": 1.52, "Al": -0.2, "C": -1.45}, "charges_of_unlike_sites_e": {"La1": 1.67, "La2": 1.45, "C1": -2.26, "C2": -1.05}, "mean_basin_volumes_Å3": {"La": 24.2, "Al": 27.6, "C": 17.3}}, "ground_state": {"method": "r²SCAN+rVV10", "program": "our DFT code", "energy_above_hull_meV_per_atom": 0, "magnetic_order": "none"}, "run_times": {"this_property": ["Our DFT code, r²SCAN+rVV10 single point with Bader charges (14 atoms, 300 k-points): 18 s on 16 vCPUs (AMD EPYC)."]}}